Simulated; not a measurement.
{"formula": "Y2TiVO6", "space_group": "P2_1/c", "property": "surface energy and band edges", "of": {"face": "(1 1 1)", "termination": "3 O, with O at 0.23 Å beneath it as cut"}, "method": {"name": "r²SCAN+U (U = 1.4 eV on Ti and 1 eV on V) on a slab, with HSE06 for the band edges that are marked so", "program": "dft", "known_error": "Magnets with a gap are untested, and on ten faces of other crystals ionisation energies were on average 0.8 eV too low in r²SCAN and 0.4 eV off in HSE06, and up to 1.7 and 1.1 too low. No slab in those tests had a U."}, "notes": ["The slab was started in the crystal's magnetic order, and no other was tried at the face.", "The moments are sizes, for each element's outermost atoms, however deep those lie. Each is within a sphere whose radius is about 0.4 of its atom's shortest bond, so a change in that bond at the face changes the value by that alone.", "The cut breaks 14.3 Y–O (2.28 to 2.76 Å), 4.8 Ti–O (1.96 to 1.98 Å) and 4.8 V–O (2.10 Å) bonds per nm², for the two new faces together.", "With a U, the d or f electrons at a face may have several states, and no other was sought.", "The slab is bare and stoichiometric. A learned potential (PET-OMat) chose its cut and starting positions, from which r²SCAN+U relaxed it, with its middle held. A reconstruction may have been missed.", "The remaining notes are on the crystal's structure and ground state.", "In our tests on oxides, the gap in r²SCAN with a U missed measured ones by 0.5 eV on average, and was about as often too wide as too narrow.", "r²SCAN+U can choose the wrong magnetic order, or give one to a crystal that really has none."], "caution": "The crystal's structure or ground state is in some doubt; see the notes after the results.", "structure": {"cell": {"a": 5.305, "b": 5.648, "c": 9.263, "beta": 124.21}, "sites": [["Y", "4e", 0.2714, 0.0692, 0.7518], ["Ti", "2a", 0, 0, 0], ["V", "2d", 0.5, 0, 0.5], ["O", "4e", 0.1234, 0.0469, 0.242], ["O", "4e", 0.2444, 0.7062, 0.0635], ["O", "4e", 0.3565, 0.1858, 0.0556]], "relaxed_in": "r²SCAN+U (U = 1.4 eV on Ti and 1 eV on V)", "starting_structure": "a calculated one from the Alexandria database", "slab": {"atoms": 120, "thickness_A": 16.4, "surface_cell": {"a": 7.75, "b": 10.85, "gamma": 92.9}}}, "values": {"surface_energy_J_per_m2": 1.44, "ionisation_energy_eV": 3.92, "electron_affinity_eV": 2.98, "ionisation_energy_hse06_eV": 4.38, "electron_affinity_hse06_eV": 2.66, "gap_at_face_eV": 0.94, "tensile_surface_stress_averaged_over_directions_N_per_m": 1.0, "outer_atoms_move_out_from_slab_middle_A": {"O": {"least": -0.2, "greatest": -0.09}}, "moment_within_spheres_of_topmost_atoms_μB": {"V": 2.01}, "their_moment_within_spheres_in_the_crystal_μB": {"V": 2.09}}, "ground_state": {"method": "r²SCAN+U", "program": "dft", "energy_above_hull_meV_per_atom": 0, "magnetic_order": "antiferromagnetic"}, "notes_on_the_results": {"notes": ["The remaining notes are on the crystal's structure and ground state.", "The lowest calculated mixture of competing phases rests on the fitted energy of V, with which that metal's compounds are usually off by 0.1 eV for each of its atoms, and seldom by over 0.3. Alloys and other metal-rich compounds of V are left out in r²SCAN+U, and one of them might lower the mixture."]}, "run_times": {"this_property": ["The learned potential PET-OMat, first guess at the structure, which DFT may not use (20 atoms): 12 s on 4 vCPUs (Intel Xeon).", "The learned potential PET-OMat, screening and relaxations of candidate slabs, 4 runs: from 63 s (at most 96 atoms, 1 face) to 5.5 min (at most 96 atoms, 14 faces) on 16 vCPUs, summing to 10 min.", "r²SCAN+U relaxation in a fixed cell, 6 runs (spin-polarised, cell with vacuum): from 96 s (80 atoms, 9 k-points, 6 steps) to 6.3 min (120 atoms, 9 k-points, 6 steps) on 16 vCPUs, summing to 25 min.", "r²SCAN+U single point, 15 runs (spin-polarised): from 33 s (20 atoms, 144 k-points) to 16 min (60 atoms, 110 k-points, cell with vacuum) on 16 vCPUs, summing to 52 min.", "r²SCAN+U single point with band energies, 5 runs (spin-polarised): from 11 s (20 atoms, 36 k-points, bands at 1 k-point) to 11 min (120 atoms, 12 k-points, bands at 17 k-points, cell with vacuum) on 16 vCPUs (Intel Xeon), summing to 25 min.", "HSE06 single point with band energies (20 atoms, 36 k-points, bands at 5 k-points, spin-polarised): 2.0 min on 16 vCPUs (Intel Xeon).", "HSE06 single point, 3 runs (spin-polarised, cell with vacuum): from 5.0 min (40 atoms, 12 k-points) to 25 min (80 atoms, 6 k-points) on 16 vCPUs (Intel Xeon), summing to 37 min.", "Together these used 40 vCPU-hours.", "These runs were for 4 cuts of its faces together."]}}